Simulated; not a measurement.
{"formula": "LuZrSb", "space_group": "I4/mmm", "property": "surface energy and work function", "of": {"face": "(1 0 1)", "terminations": ["half a plane of Lu, with Zr at 0.72 Å beneath it as cut", "half a plane of Lu, with Sb at 0.77 Å beneath it as cut"]}, "method": {"name": "r²SCAN on a slab", "program": "dft"}, "notes": ["The cut leaves half of one plane on each side, and a face that ends in a whole plane can have very different values.", "The cut breaks 12.6 Lu–Sb (3.06 to 3.07 Å), 8.4 Lu–Zr (3.55 Å), 5.6 Zr–Sb (3.07 Å) and 5.6 Zr–Zr (3.00 Å) bonds per nm², for the two new faces together.", "The slab's two sides differ, so its energy and stress are their means, and any pair of numbers is in the order of the terminations.", "The slab is bare and stoichiometric. A learned potential (PET-OMat) chose its cut and starting positions, from which r²SCAN relaxed it, with its middle held.", "The values leave out spin–orbit coupling.", "The remaining notes are on the crystal's structure and ground state.", "A real form can lie above another if it is made at high pressure or temperature. DFT can also misrank two forms, as r²SCAN puts rutile above anatase, and hcp Co above bcc."], "caution": "Some of these results are doubtful; see the notes after them.", "values": {"mean_surface_energy_J_per_m2": null, "work_function_eV": null}, "structure": {"cell": {"a": 4.239, "c": 16.272}, "sites": [["Lu", "4e", 0, 0, 0.1751], ["Zr", "4c", 0, 0.5, 0], ["Sb", "4e", 0, 0, 0.3636]], "relaxed_in": "r²SCAN", "starting_structure": "a calculated one from the Materials Project", "slab": {"atoms": 36, "thickness_A": 12.3, "surface_cell": {"a": 4.24, "b": 16.82, "gamma": 90.0}}}, "ground_state": {"method": "r²SCAN", "program": "dft", "energy_above_hull_meV_per_atom": 12, "magnetic_order": "ferromagnetic", "kind_of_order_is_decided_in_this_method": false}, "notes_on_the_results": {"notes": ["Those differ slightly, which adds to the error of any difference between the runs, and can by itself fail a check.", "The slab, or the cell that it's set against, may not have kept the crystal's state of spins and orbitals. So its figures are unreliable, and none is given as a value.", "The remaining notes are on the crystal's structure and ground state.", "The crystal lies 12 meV per atom above another structure of this formula, one from our own calculations in space group P4/nmm.", "DFT often gives a metal weak moments that the real one lacks, so this one's may not be real."], "on_the_method": {"known_error": "None applies, since it gives no value."}}, "run_times": {"this_property": ["The learned potential PET-OMat, first guess at the structure, which DFT may not use (6 atoms): 11 s on 4 vCPUs (Intel Xeon).", "The learned potential PET-OMat, screening and relaxations of candidate slabs, 3 runs (at most 96 atoms): from 31 s (1 face) to 2.0 min (12 faces) on 16 vCPUs (AMD EPYC), summing to 3.1 min.", "r²SCAN relaxation in a fixed cell, 5 runs (spin-polarised, cell with vacuum, 5 steps): from 32 s (12 atoms, 81 k-points) to 10 min (36 atoms, 25 k-points) on 16 vCPUs (AMD EPYC), summing to 22 min.", "r²SCAN single point, 2 runs: 33 s (12 atoms, 169 k-points, cell with vacuum) and 55 s (6 atoms, 1,352 k-points) on 4 vCPUs (AMD EPYC).", "r²SCAN single point, 11 runs (spin-polarised): from 48 s (6 atoms, 1,352 k-points) to 11 min (36 atoms, 52 k-points, cell with vacuum) on 16 vCPUs (AMD EPYC), summing to 54 min.", "r²SCAN relaxation in a fixed cell, 2 runs (spin-polarised, cell with vacuum): 14 min (18 atoms, 45 k-points, 4 steps) and 56 min (36 atoms, 27 k-points, 7 steps) on 16 vCPUs (AMD EPYC).", "Together these used 40 vCPU-hours.", "These runs were for 6 cuts of its faces together."]}}